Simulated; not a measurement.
{"formula": "La2MnCuN", "space_group": "P4/mmm", "property": "optical response and colour of a metal", "method": {"name": "r²SCAN", "program": "dft", "known_error": "In our tests on 21 metals, its reflectance near 633 nm missed the measured one by 4 percentage points in the median, but by 19 to 28 in copper, TiN and AuAl₂, and in an earlier test by 38 in VN."}, "notes": ["The spectrum is that of independent particles, without local fields or spin–orbit coupling. The free electrons' damping isn't calculated, but taken as 0.1 eV. The transitions between bands are smeared by 0.1 eV, and their lifetimes, which would smooth peaks and dips, are left out.", "A reflectance is a flat surface's at normal incidence, and the colour is that of its mirror reflection in daylight. They and ε are means over polarisations. The film is free-standing and has that mean ε, and the sunlight is AM1.5G. The sphere is far smaller than the wavelength, and a value for a range is a mean over photon energy.", "r²SCAN puts the filled d bands of Cu too high, so any transitions from them begin too low, in a true metal by some tenths of an eV. These are the figures of the magnetic order that is given, and can change much with that order. The plasma energy and colour can be far off if the moments are false. r²SCAN misplaces the f levels of La, so the transitions from or to them are unreliable.", "The lowest plasmon is taken as the first energy at which ε₁ rises through zero with an ε₂ under 2, or under 5 if that zero is sharp. The strongest peak of energy loss can lie far higher. Over 8 eV ε₁ often grazes zero, so the plasmon can be many eV wide, and another zero could have counted. Its energy hasn't been tested against measurement.", "The remaining notes are on the crystal's structure and ground state.", "r²SCAN can give a metal moments that are too large, or that the real one lacks, and can choose the wrong order."], "structure": {"cell": {"a": 5.235, "c": 3.777}, "sites": [["La", "2e", 0, 0.5, 0.5], ["Mn", "1a", 0, 0, 0], ["Cu", "1c", 0.5, 0.5, 0], ["N", "1b", 0, 0, 0.5]], "relaxed_in": "r²SCAN", "starting_structure": "a calculated one from the Alexandria database"}, "values": {"unscreened_plasma_energy_of_free_electrons_eV": 3.13, "least_unscreened_plasma_energy_over_polarisations_eV": 2.87, "polarisation_of_plasmon_and_onset": "across c", "lowest_plasmon_eV": 11.63, "interband_onset_eV": null, "reflectance_percent": {"450 nm": 45, "550 nm": 46, "633 nm": 48, "650 nm": 48}, "permittivity_at_633_nm": {"ε1": 0.52, "ε2": 14}, "interband_ε2": {"0.5 eV": 28, "0.75 eV": 37, "1 eV": 33, "1.25 eV": 17, "1.5 eV": 14, "2 eV": 14, "3 eV": 7.7, "5 eV": 7.5}, "colour_CIELAB": {"L*": 74, "a*": 1, "b*": 2, "C*": 2}, "sunlight_absorbed_by_an_opaque_piece_percent": 47, "daylight_through_a_10_nm_film_percent": 34, "width_of_hyperbolic_range_eV": 0.0, "absorption_of_a_small_sphere_in_water_um2_per_um3": {"400 to 700 nm": 23, "700 to 1350 nm": 8.1}, "mean_interband_ε2_from_800_to_2500_nm": 26}, "ground_state": {"method": "r²SCAN", "program": "dft", "energy_above_hull_meV_per_atom": 50, "magnetic_order": "antiferromagnetic"}, "notes_on_the_results": {"notes": ["The free electrons' plasma energy is 3.13 eV (3.3 across c and 2.9 along c). The plasmon is given for light polarised across c, where the crystal conducts best. That polarisation's ε₁ first rises through zero at 3.14 eV, but with an ε₂ of 6.4 that is too damped to count as a plasmon. The lowest zero that is sharp, or has little loss, is the plasmon at 11.63 eV.", "For light polarised across c, the ε₂ of the transitions between bands is already over 1 at 0.3 eV, the lowest energy that is looked at, so no onset is given. A clear window, in which it stays under 1 just above the plasmon, is looked for only where the plasmon lies under 5 eV.", "At 633 nm, by axis, ε is −1.4 + 14i across c and 4.3 + 15i along c. Depending on the polarisation, it reflects 50% across c and 46% along c, a contrast of 4 points.", "The absorption of a small sphere of it in water has no strong, clear peak between 0.5 and 5 eV, but rises to 65 μm² per μm³ by 5 eV. The sphere's plasmon needs ε₁ near −3.5 and a small ε₂.", "From 1.46 eV to 3.13 eV, ε₁ is negative for one polarisation and positive for another, and that is the widest of several such stretches. But to count as hyperbolic it has to be larger in size than ε₂ in both, and no such range is 0.05 eV wide. Within that stretch it comes nearest at 2.68 eV, where ε is −2.4 + 9.7i across c and 2.4 + 11i along c."]}, "run_times": {"this_property": ["r²SCAN single point with independent-particle optics (10 atoms, 490 k-points, 245-point k-mesh for the optics, 181 bands, k·p interpolation between the k-points, spin-polarised): 48 s on 16 vCPUs (AMD EPYC)."]}}